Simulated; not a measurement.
{"formula": "CdMn7O12", "space_group": "Im-3", "property": "Bader charges", "method": {"name": "r²SCAN+U (U = 1.7 eV on Mn), with Bader's analysis of the density", "program": "our DFT code", "known_error": "In our tests on over 100 crystals, our DFT code's and VASP's mean charges of an element differed by 0.01 e in the median, and by about 0.3 e at most, in perchlorates, where our DFT code's match a calculation with all the electrons."}, "notes": ["Sites are numbered by element in the order of the structure's list, and are given only where an element's atoms differ by 0.05 e or more.", "A Bader charge is not an oxidation state: in a salt it's usually smaller, and in an alloy it also counts how the atoms share the space.", "Our own script averages the atoms' charges, and gives any maximum of the density on a bond between two like atoms of a non-metal or metalloid to those atoms.", "Electrons between the atoms, as in an electride, count as an atom's unless the density has a maximum there.", "The remaining notes are on the crystal's structure and ground state.", "r²SCAN+U can choose the wrong magnetic order, or give one to a crystal that really has none."], "caution": "The crystal's structure or ground state is in some doubt; see the notes after the results.", "structure": {"cell": {"a": 7.386}, "sites": [["Cd", "2a", 0, 0, 0], ["Mn", "6b", 0, 0.5, 0.5], ["Mn", "8c", 0.25, 0.25, 0.25], ["O", "24g", 0, 0.1786, 0.3097]], "relaxed_in": "r²SCAN+U (U = 1.7 eV on Mn)", "starting_structure": "a calculated one from the Materials Project"}, "values": {"mean_charges_e": {"Cd": 1.39, "Mn": 1.85, "O": -1.2}, "charges_of_unlike_sites_e": {"Mn1": 1.8, "Mn2": 1.89}, "mean_basin_volumes_Å3": {"Cd": 13.5, "Mn": 7.9, "O": 11.1}}, "ground_state": {"method": "r²SCAN+U", "program": "our DFT code", "energy_above_hull_meV_per_atom": 30, "magnetic_order": "ferromagnetic", "kind_of_order_is_decided_in_this_method": false}, "notes_on_the_results": {"notes": ["The remaining notes are on the crystal's structure and ground state.", "The Mn ions lie on a symmetry axis and, by a rough count from the net moment, may have their d level partly filled, and no run started from a Jahn–Teller distortion that alternates from ion to ion. So r²SCAN+U could have missed a gap that needs such a distortion, or an order of the orbitals or charges.", "The ground state's Fermi level lies about 1.0 eV above a gap of about 0.4 eV, with 3 electrons between them for every 20 atoms.", "The crystal comes out as a metal with its U, which suits insulators: a U favours moments, and an order of charges or orbitals that would open a gap can be missed."]}, "run_times": {"this_property": ["Our DFT code, r²SCAN+U single point with Bader charges (20 atoms, 8×8×8 k-mesh, spin-polarised): 29 s on 16 vCPUs (AMD EPYC)."]}}